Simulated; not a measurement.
{"formula": "Cs2RbF3", "space_group": "Immm", "property": "effective masses", "method": {"name": "r²SCAN without spin–orbit coupling or phonons, as the bare bands' conductivity masses, averaged over each edge's carriers at 300 K", "program": "The DFT code and BoltzTraP2 26.3.1", "known_error": "In our tests against HSE06 with spin–orbit coupling, r²SCAN's mean masses were 8% off for the electrons of 12 semiconductors and 13% off for the holes of nine, which were mostly too light."}, "notes": ["A carrier's mass is the harmonic mean over directions.", "The distance to the next band is the least at one k-point, among the states within 0.1 eV of the edge.", "Coordinates of k are in the reciprocal axes of the conventional cell.", "The remaining notes are on the crystal's structure and ground state.", "The gap of a halide in r²SCAN is typically 25 to 35% too narrow, by our tests."], "structure": {"cell": {"a": 4.155, "b": 5.897, "c": 12.522}, "sites": [["Cs", "4i", 0, 0, 0.3328], ["Rb", "2a", 0, 0, 0], ["F", "2d", 0.5, 0, 0.5], ["F", "4j", 0.5, 0, 0.1544]], "relaxed_in": "r²SCAN", "starting_structure": "a calculated one from the Alexandria database"}, "values": {"electron_mass_mₑ": 0.44, "electron_masses_by_direction_mₑ": {"along a": 0.44, "along b": 0.45, "along c": 0.45}, "electron_density_of_states_mass_mₑ": 0.44, "effective_density_of_conduction_states_at_300_K_per_cm3": 7.3e+18, "conduction_bottom_at": "Γ", "distance_to_the_next_conduction_band_eV": 1.12, "hole_mass_mₑ": 2.3, "hole_masses_by_direction_mₑ": {"along b": 0.86, "along a": 11, "along c": 21}, "hole_density_of_states_mass_mₑ": 6.8, "effective_density_of_valence_states_at_300_K_per_cm3": 4.5e+20, "valence_top_at": "zone-boundary point k = (0, 0, 1)", "distance_to_the_next_valence_band_eV": 0.0}, "ground_state": {"method": "r²SCAN", "program": "dft", "energy_above_hull_meV_per_atom": 7, "magnetic_order": "none"}, "run_times": {"this_property": ["r²SCAN single point with band energies, 2 runs (6 atoms, 64 k-points): 5 s (bands at 27 k-points) and 12 s (bands at 65 k-points) on 4 vCPUs (Intel Xeon).", "r²SCAN single point with band energies, 4 runs (6 atoms, 64 k-points): from 6 s (bands at 275 k-points) to 14 s (bands at 320 k-points) on 16 vCPUs (Intel Xeon), summing to 39 s.", "BoltzTraP2, band interpolation and Boltzmann transport (6 atoms, 8 bands, 601 irreducible k-points): 27 s on 4 vCPUs (Intel Xeon).", "Together these used 13 vCPU-minutes."]}}